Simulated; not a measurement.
{"formula": "BaCaGe2", "space_group": "Pnma", "property": "plasma frequency and Fermi velocity", "method": {"name": "r²SCAN", "program": "The DFT code and BoltzTraP2 26.3.1", "known_error": "In our tests on 28 metals, its plasma frequencies missed the measured ones by 13% in the median and were mostly too high, most of all in the magnets Fe and FeSn, at 1.7 and 2.6 times the measured."}, "notes": ["BoltzTraP2 interpolated the bands from 224 irreducible k-points. The sums over the Fermi surface are at 300 K, without spin–orbit coupling. The plasma frequency is Drude's, unscreened. All electrons are taken to have one mean free path λ, which isn't calculated. Correlations that make electrons heavier are left out."], "caution": "Some of these results are doubtful; see the notes after them.", "values": {"plasma_frequency_eV": 1.31, "rms_fermi_velocity_1e5_m_per_s": 2.82, "resistivity_times_mean_free_path_1e-16_ohm_m2": 87.0, "lowest_plasma_frequency_eV": 0.97, "highest_plasma_frequency_eV": 1.71, "resistivity_times_mean_free_path_along_best_axis_1e-16_ohm_m2": 56.2, "resistivity_times_mean_free_path_along_worst_axis_1e-16_ohm_m2": 153}, "structure": {"cell": {"a": 9.179, "b": 4.185, "c": 12.158}, "sites": [["Ba", "4c", 0.1173, 0.25, 0.1277], ["Ca", "4c", 0.0072, 0.25, 0.6211], ["Ge", "4c", 0.1837, 0.25, 0.8242], ["Ge", "4c", 0.2229, 0.25, 0.4289]], "relaxed_in": "r²SCAN", "starting_structure": "a calculated one from the Alexandria database"}, "ground_state": {"method": "r²SCAN", "program": "dft", "energy_above_hull_meV_per_atom": 46, "magnetic_order": "none"}, "notes_on_the_results": {"notes": ["The plasma frequency is 1.71 eV along b, 1.15 along a and 0.97 along c, with a root mean square of 1.31. On their own k-mesh, these sums have 0.24 states per eV and atom at the Fermi level.", "The resistivity times λ is 56.2 × 10⁻¹⁶ Ω m² along b, 98.3 along a and 153 along c, with a harmonic mean of 87.0.", "In this method it has few carriers, whose number rests on a slight overlap of the bands, so these figures are only rough."]}, "run_times": {"this_property": ["r²SCAN single point with band energies, 5 runs (16 atoms, 120 k-points): from 20 s (bands at 40 k-points) to 82 s (bands at 320 k-points) on 16 vCPUs (Intel Xeon), summing to 4.1 min.", "BoltzTraP2, band interpolation and Boltzmann transport, 3 runs (16 atoms, 6 bands): from 2 s (40 irreducible k-points) to 2 s (224 irreducible k-points) on 4 vCPUs (Intel Xeon), summing to 6 s.", "Together these used 67 vCPU-minutes."]}}